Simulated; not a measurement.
{"formula": "Sc3Ga", "space_group": "Immm", "property": "Bader charges", "method": {"name": "r²SCAN, with Bader's analysis of the density", "program": "our DFT code", "known_error": "In our tests on over 100 crystals, our DFT code's and VASP's mean charges of an element differed by 0.01 e in the median, and by about 0.3 e at most, in perchlorates, where our DFT code's match a calculation with all the electrons."}, "notes": ["A Bader charge is not an oxidation state: in a salt it's usually smaller, and in an alloy it also counts how the atoms share the space.", "Our own script averages the atoms' charges, and gives any maximum of the density on a bond between two like atoms of a non-metal or metalloid to those atoms.", "Electrons between the atoms, as in an electride, count as an atom's unless the density has a maximum there."], "caution": "Some of these results are doubtful; see the notes after them.", "structure": {"cell": {"a": 3.506, "b": 4.774, "c": 10.316}, "sites": [["Sc", "2a", 0, 0, 0], ["Sc", "4j", 0.5, 0, 0.2829], ["Ga", "2c", 0.5, 0.5, 0]], "relaxed_in": "r²SCAN", "starting_structure": "a calculated one from the Alexandria database"}, "values": {"mean_charges_e": {"Sc": null, "Ga": -2.22}, "mean_basin_volumes_Å3": {"Sc": 15.8, "Ga": 32.9}, "electrons_outside_the_atoms_per_formula_unit": null}, "ground_state": {"method": "r²SCAN", "program": "our DFT code", "energy_above_hull_meV_per_atom": 50, "magnetic_order": "none"}, "notes_on_the_results": {"notes": ["The density has maxima away from the nuclei, whose 0.80 electrons per formula unit belong to no atom.", "Some are so faint that a small change of the density could remove them. Sc has +1.01 e with them and about +0.74 without, so its charge is not settled.", "The basins leave out 7% of the cell, where the density is under 0.001 electrons per bohr³ or belongs to no atom.", "The remaining notes are on the crystal's structure and ground state.", "Another structure of this formula, one from the Materials Project in space group P6_3/mmc, lies 23 meV per atom below the crystal."]}, "run_times": {"this_property": ["Our DFT code, r²SCAN single point with Bader charges (4 atoms, 2,560 k-points): 34 s on 4 vCPUs (Intel Xeon)."]}}